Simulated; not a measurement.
{"material": "amorphous Hf₉₁Sc₉ oxynitride with 7% N", "nominal_atomic_percent": {"Hf": 31.5, "N": 4.58, "O": 60.81, "Sc": 3.12}, "how_its_cells_were_made": "The learned potential PET-MAD-S 1.6 cooled 6 melts of about 101 atoms (starting temperature 4000 to 4500 K) at 88 to 290 K/ps, with its pressure corrected to DFT's, to 45% of their starting temperature, and then to 300 K in a few ps. VASP, in r²SCAN+rVV10 without spin, then relaxed each glass's atoms and volume at 0 K. Springs kept the hot anions from pairing. So fast a quench leaves more disorder than a real glass has, and the composition may really crystallise or unmix.", "cell": "Number 5 of 6. One cell's values scatter about the glass's.", "atoms_in_the_cell": {"Hf": 32, "N": 4, "O": 61, "Sc": 2}, "structure": {"method": "A learned potential's quench, last relaxed in r²SCAN+rVV10 by our DFT code.", "cubic_cell_side_angstrom": 10.687, "positions_angstrom": {"Hf": [[8.28, 5.84, 9.19], [0.45, 4.86, 1.16], [5.63, 3.01, 8.84], [9.13, 10.59, 5.26], [0.34, 8.37, 10.57], [4.05, 8.4, 5.89], [1.99, 1.05, 0.71], [9.35, 7.75, 2.46], [5.57, 1.04, 5.67], [6.93, 8.63, 7.65], [5.1, 6.09, 8.07], [3.86, 8.38, 10.39], [10.14, 8.31, 7.54], [8.35, 3.28, 1.17], [1.85, 6.21, 7.99], [6.64, 0.7, 0.24], [1.52, 10.68, 8.17], [2.31, 8.75, 2.47], [7.78, 6.52, 5.28], [6.3, 5.92, 1.89], [8.72, 0.46, 8.78], [3.19, 3.04, 6.46], [2.91, 3.73, 3.11], [10.26, 2.55, 3.67], [3.54, 5.37, 0.37], [4.75, 10.66, 8.52], [4.38, 0.53, 2.93], [8.33, 3.21, 6.92], [6.14, 3.88, 4.31], [6.86, 9.38, 3.53], [0.38, 3.41, 8.82], [1.72, 0.51, 5.14]], "N": [[1.09, 9.97, 1.06], [4.53, 1.71, 7.47], [8.62, 9.81, 7.21], [6.75, 10.15, 9.3]], "O": [[7.29, 7.66, 2.41], [4.43, 4.89, 2.2], [1.65, 4.2, 7.36], [5.83, 7.17, 6.47], [9.95, 3.75, 10.58], [6.2, 5.96, 4.01], [6.69, 7.04, 9.04], [1.73, 1.57, 6.91], [0.57, 6.89, 6.51], [8.72, 1.81, 2.55], [0.54, 8.18, 3.21], [6.89, 4.61, 8.14], [3.66, 1.29, 5.01], [9.36, 9.03, 0.86], [4.04, 4.0, 4.81], [2.9, 9.85, 6.68], [7.78, 5.43, 0.46], [9.47, 6.64, 4.2], [2.26, 7.5, 0.71], [8.93, 9.64, 3.31], [6.2, 10.62, 2.02], [4.71, 8.52, 8.52], [2.98, 10.23, 9.53], [4.96, 9.61, 4.26], [5.57, 2.0, 3.67], [10.45, 6.71, 1.09], [2.52, 10.44, 3.45], [2.26, 3.99, 1.09], [1.33, 8.13, 8.68], [6.86, 2.74, 10.66], [7.98, 4.52, 5.35], [5.61, 9.93, 6.7], [0.01, 0.52, 4.0], [3.86, 9.69, 1.35], [7.27, 0.34, 4.76], [8.46, 7.06, 7.15], [9.62, 7.39, 9.3], [3.48, 6.53, 9.33], [10.5, 10.0, 9.07], [6.47, 2.78, 5.98], [0.55, 1.87, 1.78], [1.41, 1.72, 9.57], [7.34, 1.92, 8.18], [4.37, 4.27, 7.59], [3.33, 1.94, 2.02], [3.39, 6.7, 6.82], [8.7, 0.93, 0.13], [9.86, 1.98, 8.02], [4.9, 4.49, 10.06], [9.51, 4.55, 8.02], [0.38, 9.98, 6.32], [7.01, 4.06, 2.49], [9.28, 2.04, 5.45], [7.58, 8.53, 5.19], [1.52, 5.24, 3.19], [1.27, 5.2, 9.77], [4.91, 1.33, 10.07], [2.84, 7.81, 4.33], [4.92, 7.01, 0.78], [9.82, 4.18, 2.51], [1.55, 2.68, 4.41]], "Sc": [[9.87, 0.15, 1.76], [0.96, 6.71, 4.5]]}}, "density": {"method": "The volume that VASP's r²SCAN+rVV10 gave after the learned potential's quench.", "known_error": "It was 4% from the measured density (root mean square) in 45 oxide glasses and dense films.", "g_per_cm3": 9.3}, "thermal_conductivity": {"method": "Calculated by the harmonic theory of Allen and Feldman, in r²SCAN+rVV10 without spin, by our plane-wave PAW DFT code. That relaxed the cell's atoms again at its volume, to 0.003 eV/Å, and found its force constants by perturbation theory, at 500 eV and Γ. They were interpolated to 4×4×4 wavevectors, with the long-ranged forces of the Born charges. A mode's diffusivity sums its couplings to the others by the heat flux, and we gave that sum's delta function a Gaussian's standard deviation of 1.2 meV, which is four spacings of the lower half of the modes. The modes have Bose–Einstein statistics, and the structure is frozen at every temperature. Anharmonicity, the long free paths of sound waves, any electrons' heat and a film's interfaces are left out.", "known_error": "It usually reads low, and it failed its check on films. For about 55 bulk oxide glasses at room temperature, it gave a median 0.8 of the measured value, and 0.65 to 1.1 for eight in ten. About a quarter of those were measured as diffusivities, which we multiplied by our own heat capacities. For 19 oxide and nitride films the median was 0.8 too, but that range was 0.5 to 1.6, and it predicted the changes between one laboratory's films no better than assuming none. In–Zn and In–Ga–Zn oxides read 0.45 to 0.75, and no oxide of Hf or Zr could be checked. Other temperatures are nearly unchecked, and the cold values can be much lower still, as Si₃N₄'s was at 100 K.", "at_300_k_w_per_m_k": 0.835, "along_x_y_and_z_at_300_k_w_per_m_k": [0.836, 0.809, 0.862], "by_temperature_w_per_m_k": {"100 K": 0.409, "150 K": 0.565, "200 K": 0.684, "250 K": 0.772, "300 K": 0.835, "400 K": 0.915, "500 K": 0.959, "600 K": 0.985}}, "dielectric_response": {"method": "Perturbation theory in r²SCAN+rVV10 by our DFT code, on a shifted 2×2×2 mesh, with the ions' part from the harmonic modes at Γ. One soft mode can dominate that part in a cell.", "known_error": "These weren't themselves checked against measurements. In 356 oxide cells both constants were a median 2% above those of a method in VASP, whose static constant erred by about 25% against measured oxides. That one was 1.6 to 1.8 times too high for five of nine films with much La or Zr, and only 0.4 to 0.6 of the four highest measured constants, those of Nb₂O₅, SrTa₂O₆, LaLuO₃ and a bismuth borate.", "electronic_dielectric_constant": 4.6, "static_dielectric_constant": 20.4, "mean_born_charges_e": {"Hf": 4.98, "N": -2.99, "O": -2.54, "Sc": 3.68}}, "notes_on_the_results": {"remarks": ["2 of the 6 melts showed Bragg peaks at first, and ended amorphous only when cooled again, faster."]}, "run_times": ["r²SCAN+rVV10 relaxation, perturbation theory with a field and Allen–Feldman sums in our DFT code (99 atoms): 892 s on 16 vCPUs (AMD EPYC)."]}